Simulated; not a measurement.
{"formula": "Pt12CuZn3", "space_group": "P4/mmm", "property": "electric field gradients and quadrupole couplings", "method": {"name": "r²SCAN", "program": "dft", "known_error": "These runs use's own PAW data, which differ from the ground state's."}, "notes": ["The gradients are for atoms at rest. Vzz is the tensor's principal value of largest size. A coupling is the size of eQVzz/h, for the isotope's tabulated quadrupole moment Q (Stone, IAEA, INDC(NDS)-0833, 2021). A site's number counts its element's sites in the structure's order.", "Spin–orbit coupling is left out, which can move the gradients at and beside Pt. In our tests it moved some heavy elements' by next to nothing, and Bi's in Bi₂Se₃ by over half."], "caution": "Some of these results are doubtful; see the notes after them.", "structure": {"cell": {"a": 3.892, "c": 15.524}, "sites": [["Pt", "1a", 0, 0, 0], ["Pt", "1b", 0, 0, 0.5], ["Pt", "2g", 0, 0, 0.2488], ["Pt", "4i", 0, 0.5, 0.1237], ["Pt", "4i", 0, 0.5, 0.3745], ["Cu", "1c", 0.5, 0.5, 0], ["Zn", "1d", 0.5, 0.5, 0.5], ["Zn", "2h", 0.5, 0.5, 0.2494]], "relaxed_in": "r²SCAN", "starting_structure": "a calculated one from the Alexandria database"}, "values": {"sites": {"Pt1": {"Vzz_1e21_V_per_m2": -6.61, "asymmetry": 0.0, "Vzz_axis": "along c"}, "Pt2": {"Vzz_1e21_V_per_m2": -8.67, "asymmetry": 0.0, "Vzz_axis": "along c"}, "Pt3": {"Vzz_1e21_V_per_m2": -9.2, "asymmetry": 0.0, "Vzz_axis": "along c"}, "Pt4": {"Vzz_1e21_V_per_m2": -8.9, "asymmetry": 0.04, "Vzz_axis": "at right angles to c"}, "Pt5": {"Vzz_1e21_V_per_m2": -8.73, "asymmetry": 0.12, "Vzz_axis": "at right angles to c"}, "Cu": {"Vzz_1e21_V_per_m2": null}, "Zn1": {"Vzz_1e21_V_per_m2": -0.1, "asymmetry": 0.0, "isotope": "67Zn", "quadrupole_coupling_size_MHz": 0.297, "highest_NQR_line_MHz": 0.089}, "Zn2": {"Vzz_1e21_V_per_m2": -0.17, "asymmetry": 0.0, "isotope": "67Zn", "quadrupole_coupling_size_MHz": 0.492, "highest_NQR_line_MHz": 0.147}}}, "ground_state": {"method": "r²SCAN", "program": "dft", "energy_above_hull_meV_per_atom": 0, "magnetic_order": "none"}, "notes_on_the_results": {"notes": ["In 10²¹ V/m², Vzz comes out as −0.24 (asymmetry 0.00) at Cu. That isn't given as a value, since it changes much with the k-points.", "By Löwdin's projections in the DFT code, Pt3's d orbitals hold 9.06 electrons, and dxy + dx²−y² − (dxz + dyz)/2 − dz² is +0.11, with z along the axis of Vzz; Pt4's d orbitals hold 9.03 electrons, and dxy + dx²−y² − (dxz + dyz)/2 − dz² is +0.09, with z along the axis of Vzz; Pt5's d orbitals hold 9.06 electrons, and dxy + dx²−y² − (dxz + dyz)/2 − dz² is +0.11, with z along the axis of Vzz. These counts move charge from anions to cations, so they compare only between sites with like neighbours, and to about 0.03 electron. A positive imbalance makes Vzz more positive, but uneven p orbitals, which aren't counted, often outweigh it.", "The gradient at Pt1, Pt2, Pt3, Pt4 and Pt5 is what is left of large parts that cancel.", "At Zn1 and Zn2, a coarser mesh of k-points may change the gradient by up to a quarter, or by 0.04 × 10²¹ V/m² where it is small.", "We haven't compared a gradient at Pt1, Pt2, Pt3, Pt4 and Pt5 with measurement, so the known error doesn't cover it."]}, "run_times": {"this_property": ["r²SCAN single point with electric field gradients (16 atoms, 768 k-points): 69 s on 4 vCPUs (Intel Xeon).", "r²SCAN single point with electric field gradients on a coarser k-mesh as a check (16 atoms, 392 k-points): 52 s on 4 vCPUs (Intel Xeon).", "r²SCAN single point (16 atoms, 864 k-points): 44 s on 16 vCPUs (Intel Xeon).", "Together these used 20 vCPU-minutes."]}}